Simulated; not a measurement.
{"formula": "La2PtO2", "space_group": "I4/mmm", "property": "surface energy and band edges", "of": {"face": "(1 0 1)", "termination": "La, with O at 0.38 Å beneath it as cut"}, "method": {"name": "r²SCAN on a slab, with HSE06 for the band edges that are marked so", "program": "dft", "known_error": "In our tests on ten faces, ionisation energies were on average 0.4 eV off in HSE06 and 0.8 in r²SCAN, and up to 1.1 and 1.7 too low (MgO), and seven faces' affinities 0.3 and 0.4 eV off on average, and up to 0.9 and 1.2; the surface energy is untested."}, "notes": ["The band edges are the crystal's own, and leave out the face's states in the gap.", "The cut breaks 15.1 La–Pt (3.40 Å), 7.5 La–La (3.79 Å) and 7.5 La–O (2.35 Å) bonds per nm², besides 11.3 La–La (3.85 to 3.96 Å) contacts, for the two new faces together.", "The slab is bare and stoichiometric. A learned potential (PET-OMat) chose its cut and starting positions, from which r²SCAN relaxed it, with its middle held. A reconstruction may have been missed.", "The remaining notes are on the crystal's structure and ground state.", "In our tests on compounds of Rh, Ir, Pd, Pt or Au with oxygen or a halogen, the gap in r²SCAN was typically 30 to 50% narrower than HSE06's, which may itself be too wide.", "With spin–orbit coupling a gap in r²SCAN is usually too narrow, so it needn't be nearer the real one than the gap without."], "caution": "Some of these results are doubtful; see the notes after them.", "values": {"surface_energy_J_per_m2": 0.71, "ionisation_energy_eV": 2.73, "electron_affinity_eV": 1.35, "ionisation_energy_hse06_eV": 2.71, "electron_affinity_hse06_eV": 1.32, "gap_at_face_eV": 0.96, "filled_surface_states_above_valence_top_eV": 0.11, "empty_surface_states_below_conduction_bottom_eV": 0.31, "tensile_surface_stress_averaged_over_directions_N_per_m": 0.6, "outer_atoms_move_out_from_slab_middle_A": {"La": -0.18}}, "structure": {"cell": {"a": 3.958, "c": 12.81}, "sites": [["La", "4e", 0, 0, 0.3496], ["Pt", "2a", 0, 0, 0], ["O", "4d", 0, 0.5, 0.25]], "relaxed_in": "r²SCAN", "starting_structure": "a calculated one from the Alexandria database", "slab": {"atoms": 30, "thickness_A": 22.7, "surface_cell": {"a": 3.96, "b": 6.99, "gamma": 106.4}}}, "ground_state": {"method": "r²SCAN", "program": "dft", "energy_above_hull_meV_per_atom": 94, "magnetic_order": "none"}, "notes_on_the_results": {"notes": ["Relaxing forms new Pt–Pt bonds of 2.85 Å.", "It moves O atoms by up to 1.7 Å, so the values are of a face that has rearranged, and may no longer end as it was cut.", "The surface stress isn't converged with thickness: a thinner slab gives 0.0 N/m.", "The values leave out spin–orbit coupling, which takes the crystal's gap from 1.38 to 1.12 eV, and can move both band edges.", "Another cut of this face, which the learned potential puts about as low or lower, wasn't calculated to the end or failed a check."]}, "run_times": {"this_property": ["The learned potential PET-OMat, first guess at the structure, which DFT may not use (5 atoms): 7 s on 4 vCPUs (AMD EPYC).", "The learned potential PET-OMat, screening and relaxations of candidate slabs, 3 runs (at most 128 atoms): from 33 s (1 face) to 4.6 min (12 faces) on 16 vCPUs (AMD EPYC), summing to 6.4 min.", "r²SCAN relaxation in a fixed cell, 7 runs (cell with vacuum): from 8 s (20 atoms, 15 k-points, 5 steps) to 47 s (40 atoms, 9 k-points, 16 steps) on 16 vCPUs, summing to 2.5 min.", "r²SCAN single point, 6 runs (cell with vacuum): from 8 s (30 atoms, 18 k-points) to 47 s (35 atoms, 18 k-points) on 16 vCPUs, summing to 2.8 min.", "r²SCAN single point, 8 runs: from 13 s (5 atoms, 162 k-points) to 50 s (20 atoms, 15 k-points, cell with vacuum) on 4 vCPUs (Intel Xeon), summing to 4.6 min.", "r²SCAN single point with band energies, 3 runs (cell with vacuum): from 45 s (30 atoms, 18 k-points, bands at 26 k-points) to 2.0 min (30 atoms, 64 k-points, bands at 32 k-points) on 16 vCPUs (Intel Xeon), summing to 3.9 min.", "r²SCAN single point with band energies, 2 runs (5 atoms, bands at 1 k-point): 7 s (64 k-points) and 13 s (147 k-points) on 4 vCPUs (Intel Xeon).", "HSE06 single point with band energies (5 atoms, 147 k-points, bands at 3 k-points): 17 s on 16 vCPUs (Intel Xeon).", "HSE06 single point, 3 runs (cell with vacuum): from 32 s (20 atoms, 15 k-points) to 69 s (20 atoms, 8 k-points) on 16 vCPUs, summing to 2.4 min.", "Together these used 5.2 vCPU-hours.", "These runs were for 4 cuts of its faces together."]}}